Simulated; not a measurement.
{"formula": "Sc10C3Bi4", "space_group": "I4/mmm", "property": "orbital make-up of the electronic states", "method": {"name": "r²SCAN, with Löwdin's projections of the states", "program": "our DFT code", "known_error": "In our tests on 61 crystals, our DFT code and VASP agreed within 0.05 eV on a centre and 1 point on a share nine times in ten, but another choice of orbitals often changes a share by 10 to 60% of itself, and typically moves a centre by 0.1 eV, or by 0.3 for an early metal's d and 0.7 for a metal's p."}, "notes": ["Our DFT code projects the states on free atoms' orbitals, made orthogonal by Löwdin's method, and our own script averages over energy, so counts and shares are approximate.", "A shell's centre is the mean energy of the middle 80% of its filled states, over all its element's atoms, and its marks are the means around their 10% and 90% points. Its count includes its share of the bonds, so a formally empty shell has one too.", "Energies are from the Fermi level, and states are counted down to −17 eV. A shell may have gaps between its marks, so its centre is a mean and needn't be a level. Weight in a distant band can pull a mark far out, and the centre too.", "Densities of states are of both spins, and are converged to about 5%, except beside narrow peaks and in dips. Those at the Fermi level are averaged over about 0.1 eV, so beside a steep edge they take in its tail.", "The rest of the states lies in shells that aren't named, such as most elements' outer s, or in no orbital, as between the atoms. Most metals' empty p shells aren't projected on, so their neighbours' counts and shares take in part of that weight.", "The d shell of Sc is wide enough to take in part of the neighbours' states, so its weight in the filled states and at the Fermi level can be too high.", "These states are calculated without spin–orbit coupling, which would split Bi 6p."], "values": {"filled_shells": {"Sc 3d": {"electrons_per_atom": 1.9, "centre_eV": -2.52, "lower_mark_eV": null, "upper_mark_eV": -0.2}, "C 2p": {"electrons_per_atom": 3.5, "centre_eV": -3.18, "lower_mark_eV": -4.8, "upper_mark_eV": -2.2}, "Bi 6s": {"electrons_per_atom": 1.7, "centre_eV": -11.99, "lower_mark_eV": -12.5, "upper_mark_eV": -10.8}, "Bi 6p": {"electrons_per_atom": 4.0, "centre_eV": -3.63, "lower_mark_eV": -5.1, "upper_mark_eV": -2.5}}, "states_at_the_fermi_level_per_eV_per_atom": 0.69, "mean_states_per_eV_per_atom_in_ranges_from_the_fermi_level": {"−1.5 to 0 eV": 0.25, "−0.3 to 0 eV": 0.61, "0 to 0.3 eV": 0.76, "0 to 1.5 eV": 1.06}, "shares_at_the_fermi_level_percent": {"Sc 3d": 88, "Bi 6p": 3, "C 2p": 2, "Bi 6s": 1, "the rest": 7}, "states_at_the_fermi_level_per_eV_per_atom_of_its_element": {"Sc 3d": 1.03, "C 2p": 0.077, "Bi 6s": 0.016, "Bi 6p": 0.084}}, "structure": {"cell": {"a": 4.538, "c": 33.305}, "sites": [["Sc", "4c", 0, 0.5, 0], ["Sc", "4e", 0, 0, 0.0685], ["Sc", "4e", 0, 0, 0.2042], ["Sc", "8g", 0, 0.5, 0.1366], ["C", "2a", 0, 0, 0], ["C", "4e", 0, 0, 0.1375], ["Bi", "4e", 0, 0, 0.2968], ["Bi", "4e", 0, 0, 0.4316]], "relaxed_in": "r²SCAN", "starting_structure": "a calculated one from the Alexandria database"}, "ground_state": {"method": "r²SCAN", "program": "our DFT code", "energy_above_hull_meV_per_atom": 0, "magnetic_order": "none"}, "notes_on_the_results": {"notes": ["Part of Sc 3d lies far down, among the s bands, which pull its lower mark down to −7.1 eV, so that isn't given as a value.", "Within 1.5 eV of the Fermi level the density of states, per eV and atom and averaged over about 0.1 eV, is highest (1.90) at +0.90 eV. It stays above half of that from +0.53 to +1.13 eV. Within 1.5 eV of the Fermi level it is lowest (0.036) at −1.20 eV."]}, "run_times": {"this_property": ["Our DFT code, r²SCAN single point with density of states (17 atoms, 8×8×8 k-mesh, 15×15×15 k-mesh for the density of states): 94 s on 16 vCPUs (AMD EPYC)."]}}